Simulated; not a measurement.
{"formula": "HBO2", "space_group": "P2_1/c", "property": "Bader charges", "method": {"name": "r²SCAN+rVV10, with Bader's analysis of the density", "program": "our DFT code", "known_error": "In our tests on over 100 crystals, our DFT code's and VASP's mean charges of an element differed by 0.01 e in the median, and by about 0.3 e at most, in perchlorates, where our DFT code's match a calculation with all the electrons."}, "notes": ["Sites are numbered by element in the order of the structure's list, and are given only where an element's atoms differ by 0.05 e or more.", "A Bader charge is not an oxidation state: in a salt it's usually smaller, and in an alloy it also counts how the atoms share the space.", "Our own script averages the atoms' charges, and gives any maximum of the density on a bond between two like atoms of a non-metal or metalloid to those atoms.", "The remaining notes are on the crystal's structure and ground state.", "The gap in r²SCAN+rVV10 is typically 20 to 30% too narrow, by our tests."], "structure": {"cell": {"a": 6.716, "b": 8.848, "c": 6.809, "beta": 94.88}, "sites": [["H", "4e", 0.0672, 0.1327, 0.455], ["H", "4e", 0.1248, 0.1322, 0.0036], ["H", "4e", 0.3147, 0.0428, 0.9177], ["B", "4e", 0.1705, 0.6633, 0.9035], ["B", "4e", 0.3293, 0.0434, 0.2335], ["B", "4e", 0.4793, 0.7099, 0.7642], ["O", "4e", 0.0152, 0.7169, 1.0007], ["O", "4e", 0.183, 0.5132, 0.8604], ["O", "4e", 0.219, 0.0449, 0.0225], ["O", "4e", 0.3165, 0.7378, 0.3552], ["O", "4e", 0.3771, 0.1956, 0.2887], ["O", "4e", 0.497, 0.5587, 0.722]], "relaxed_in": "r²SCAN+rVV10", "starting_structure": "a measured one from the Crystallography Open Database"}, "values": {"mean_charges_e": {"H": 0.67, "B": 2.44, "O": -1.55}, "charges_of_unlike_sites_e": {"O1": -1.46, "O2": -1.61, "O3": -1.35, "O4": -1.64, "O5": -1.64, "O6": -1.61}, "mean_basin_volumes_Å3": {"H": 1.4, "B": 1.4, "O": 15.3}}, "ground_state": {"method": "r²SCAN+rVV10", "program": "our DFT code", "energy_above_hull_meV_per_atom": 0, "magnetic_order": "none"}, "notes_on_the_results": {"notes": ["The remaining notes are on the crystal's structure and ground state.", "Its volume ends 5% smaller than in the measured structure from which it began. The calculation leaves out thermal and zero-point expansion."]}, "run_times": {"this_property": ["Our DFT code, r²SCAN+rVV10 single point with Bader charges (48 atoms, 96 k-points): 26 s on 16 vCPUs (AMD EPYC)."]}}